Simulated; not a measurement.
{"formula": "Li2AcInS4", "space_group": "I-42m", "property": "relaxed structure and formation energy", "method": {"name": "r²SCAN", "program": "dft", "known_error": "On compounds other than oxides and halides in our tests, it missed measured formation enthalpies by 0.06 eV per atom and volumes by 1.6% on average."}, "notes": ["A learned potential took the relaxation's first steps, and DFT finished it. No distortion of lower symmetry was looked for, except any that an order of spins or orbitals brings, so the crystal may be unstable against one.", "The values with spin–orbit coupling rest on a further run, with no atom moved. All the others leave it out.", "The hull is built from a list of measured and predicted phases of these elements, in the same method. Most of those were relaxed by a learned potential and then loosely by DFT, which in a few left the potential's cell as it was.", "Our list of phases has no other structure of this formula, so none was compared.", "Actinium has no stable isotope, so this crystal is radioactive.", "The gap in r²SCAN is typically 20 to 30% too narrow, by our tests."], "structure": {"cell": {"a": 6.748, "c": 7.817}, "sites": [["Li", "4d", 0, 0.5, 0.25], ["In", "2a", 0, 0, 0], ["Ac", "2b", 0, 0, 0.5], ["S", "8i", 0.2117, 0.2117, 0.1793]], "relaxed_in": "r²SCAN", "before_relaxation": {"source": "a calculated one from the Alexandria database", "space_group": "I-42m", "cell": {"a": 6.768, "c": 7.816}, "sites": [["Li", "4d", 0, 0.5, 0.25], ["In", "2a", 0, 0, 0], ["Ac", "2b", 0, 0, 0.5], ["S", "8i", 0.2125, 0.2125, 0.1811]]}}, "values": {"formation_energy_eV_per_atom": -1.626, "energy_above_hull_meV_per_atom": 23, "cohesive_energy_eV_per_atom": 4.24, "band_gap_eV": 2.93, "gap_is_direct": false, "least_direct_gap_eV": 3.39, "density_g_per_cm3": 4.52, "volume_Å3_per_atom": 22.25, "magnetic_order": "none", "formation_energy_with_spin_orbit_eV_per_atom": -1.624, "band_gap_with_spin_orbit_eV": 2.9, "least_direct_gap_with_spin_orbit_eV": 3.32, "dimensions_of_bonding": 3, "is_polar": false, "nearest_neighbours_Å": {"In–S": 2.46, "Li–S": 2.48, "Ac–S": 3.09}, "neighbours": {"Li": "4 S at 2.48 Å [LiS₄, with angles of 93 and 154°]", "In": "4 S at 2.46 Å [InS₄ tetrahedron]", "Ac": "8 S (4 at 3.09 and 4 at 3.22 Å) [AcS₈ triangular dodecahedron]", "S": "1 In at 2.46 Å, 2 Li at 2.48 Å and 2 Ac at 3.09 and 3.22 Å"}, "shortest_distances_of_other_pairs_Å": {"Li–In": 3.9, "Li–Ac": 3.9, "Li–Li": 3.91, "In–Ac": 3.91}, "lowest_mixture_of_other_formulas": [{"formula": "LiAcS2", "space_group": "P2_1/c", "share_of_atoms": 0.5, "formation_energy_eV_per_atom": -2.164, "structure_is_from": "Alexandria"}, {"formula": "LiInS2", "space_group": "Pna2_1", "share_of_atoms": 0.5, "formation_energy_eV_per_atom": -1.134, "structure_is_from": "the Materials Project"}], "energy_above_that_mixture_meV_per_atom": 23}, "notes_on_the_results": {"notes": ["Through its 4 S, Li shares edges with 4 Ac, and corners with 4 Li (Li–S–Li 149°) and 4 In. Through its 4 S, In shares edges with 2 Ac, and corners with 8 Li and 4 Ac. Through its 8 S, Ac shares edges with 8 Li and 2 In, and corners with 4 In and 8 Ac.", "The formation energy is relative to bcc Li, tetragonal In, fcc Ac and orthorhombic S₈.", "No moments survive from a start with parallel spins.", "The band gap is indirect, from the zone-boundary point k = (0, 0, 1) to a point near k = (0.33, 0, 0). The least direct gap lies at a point near k = (0.33, 0, 0). Here k is in the reciprocal axes of the conventional cell."]}, "run_times": {"relaxation_and_ground_state": ["The learned potential PET-MAD, first guess at the structure, which DFT may not use (8 atoms): 10 s on 4 vCPUs (AMD EPYC).", "r²SCAN single point, 3 runs (8 atoms): from 6 s (32 k-points) to 30 s (75 k-points, spin-polarised) on 4 vCPUs (Intel Xeon), summing to 54 s.", "r²SCAN relaxation (8 atoms, 75 k-points, 4 steps): 25 s on 4 vCPUs (Intel Xeon).", "r²SCAN single point with band energies, 2 runs (8 atoms, 75 k-points): 16 s (bands at 32 k-points) and 32 s (bands at 60 k-points) on 4 vCPUs (Intel Xeon).", "r²SCAN+SOC single point with band energies (8 atoms, 32 k-points, bands at 10 k-points): 43 s on 4 vCPUs (Intel Xeon).", "Together these used 12 vCPU-minutes."]}}